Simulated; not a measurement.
{"formula": "NbCoIrZn", "space_group": "F-43m", "property": "magnetic moments under pressure", "method": {"name": "r²SCAN, from cells of slightly less and more volume with the shape and atoms relaxed, at 0 K", "program": "dft", "known_error": "In our tests of r²SCAN on three strongly magnetic metals, the net moment's fall with pressure was within 12% of the measured one in two of them, but three times too small in YFe₂, and in 29 crystals whose d ln m/d ln V was 1 or more, another meta-GGA found no magnetic order in half, and typically differed by a factor of two in the rest."}, "notes": ["The values leave out spin–orbit coupling.", "The remaining notes are on the crystal's structure and ground state.", "r²SCAN can give a metal moments that are too large, or that the real one lacks, and can choose the wrong order."], "caution": "The crystal's structure or ground state is in some doubt; see the notes after the results.", "values": {"log_moment_slope_with_log_volume": 1.1, "hydrostatic_bulk_modulus_GPa": 217}, "structure": {"cell": {"a": 6.098}, "sites": [["Nb", "4a", 0, 0, 0], ["Co", "4c", 0.25, 0.25, 0.25], ["Ir", "4d", 0.75, 0.75, 0.75], ["Zn", "4b", 0.5, 0.5, 0.5]], "relaxed_in": "r²SCAN", "starting_structure": "a calculated one from the Alexandria database"}, "ground_state": {"method": "r²SCAN", "program": "dft", "energy_above_hull_meV_per_atom": 0, "magnetic_order": "antiferromagnetic"}, "notes_on_the_results": {"notes": ["With 2% less and more volume (steps of 0.02 in ln V), and the shape and atoms relaxed, in the same magnetic order, the pressure changes by +4.54 and −4.14 GPa, which is a bulk modulus of 217 GPa.", "The integral of the spin density's size, which is 0.50 μB per atom, changes by −2.21% when squeezed and by +2.18% when stretched, so d ln m/d ln V is 1.10.", "The remaining notes are on the crystal's structure and ground state.", "The crystal's relaxation moved far from the starting structure.", "The crystal's relaxation began in space group I-4m2 with 4 atoms in the primitive cell, and ended within 0.03 Å of the higher symmetry of space group F-43m."]}, "run_times": {"this_property": ["r²SCAN relaxation in a fixed cell, 5 runs (8 atoms, 768 k-points, spin-polarised, 1 step): 18 to 26 s each on 16 vCPUs (AMD EPYC), summing to 1.7 min."]}}